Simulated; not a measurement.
{"formula": "ThCr2B6", "space_group": "Immm", "property": "surface energy and work function", "of": {"face": "(1 2 1)", "termination": "2 B, with CrB at 0.13 Å beneath it as cut"}, "method": {"name": "r²SCAN on a slab", "program": "dft", "known_error": "In our r²SCAN tests, work functions were 0.2 eV too low on average and up to 0.7 (37 faces of 16 crystals), and five elements' mean surface energies within 21% of measurement; compounds' are untested."}, "notes": ["The slab has no spin, so any moment that Cr would take up at the face is left out.", "The surface stress is rough: in our test on one face of a metal, it went from 0.8 to 1.9 N/m with the mesh and the thickness.", "The slab is bare and stoichiometric. A learned potential (PET-OMat) chose its cut and starting positions, from which r²SCAN relaxed it. A reconstruction may have been missed, and no other thickness was tried.", "The values leave out spin–orbit coupling."], "structure": {"cell": {"a": 3.107, "b": 6.553, "c": 8.341}, "sites": [["Th", "2a", 0, 0, 0], ["Cr", "4j", 0.5, 0, 0.3453], ["B", "4h", 0, 0.1404, 0.5], ["B", "8l", 0, 0.2361, 0.3035]], "relaxed_in": "r²SCAN", "starting_structure": "a measured one from the Crystallography Open Database", "slab": {"atoms": 45, "thickness_A": 10.9, "surface_cell": {"a": 5.53, "b": 7.06, "gamma": 90.8}}}, "values": {"surface_energy_J_per_m2": 2.29, "work_function_eV": 4.07, "tensile_surface_stress_averaged_over_directions_N_per_m": 2.6, "outer_atoms_move_out_from_slab_middle_A": {"B": -0.12}}, "ground_state": {"method": "r²SCAN", "program": "dft", "energy_above_hull_meV_per_atom": 0, "magnetic_order": "none"}, "notes_on_the_results": {"notes": ["The cut breaks 25.6 Cr–B (2.13 to 2.22 Å), 20.5 Th–B (2.82 to 2.97 Å), 15.4 Th–Cr (3.27 to 3.52 Å), 7.7 B–B (1.80 to 1.84 Å) and 2.6 Th–Th (3.11 Å) bonds per nm², for the two new faces together."]}, "run_times": {"this_property": ["The learned potential PET-OMat, first guess at the structure, which DFT may not use (9 atoms): 7 s on 4 vCPUs (AMD EPYC).", "The learned potential PET-OMat, screening and relaxations of candidate slabs, 3 runs (at most 112 atoms): from 23 s (1 face) to 3.4 min (13 faces) on 16 vCPUs, summing to 4.8 min.", "r²SCAN relaxation in a fixed cell, 2 runs (cell with vacuum): 41 s (63 atoms, 30 k-points, 6 steps) and 71 s (45 atoms, 42 k-points, 5 steps) on 16 vCPUs (Intel Xeon).", "r²SCAN relaxation in a fixed cell (27 atoms, 84 k-points, cell with vacuum, 6 steps): 3.5 min on 4 vCPUs (Intel Xeon 6975P-C).", "r²SCAN single point, 3 runs: from 20 s (9 atoms, 2,646 k-points) to 68 s (63 atoms, 63 k-points, cell with vacuum) on 16 vCPUs, summing to 1.9 min.", "r²SCAN single point, 3 runs: from 86 s (9 atoms, 2,340 k-points) to 3.5 min (27 atoms, 180 k-points, cell with vacuum) on 4 vCPUs (Intel Xeon), summing to 6.8 min.", "Together these used 3.0 vCPU-hours.", "These runs were for 3 cuts of its faces together."]}}